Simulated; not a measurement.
{"molecule": "La(NH2)", "what": "How amidolanthanum ionises, takes up an electron and breaks into ions, in the gas", "formula": "H2LaN", "ligands": {"NH2": "amido"}, "about": "Each species is calculated as one molecule in vacuum, in its lowest form found. Molecules are chosen to fill series, and some have never been made.", "series": ["The ions of M(NH2), in the gas", "The ions of LaX, in the gas", "The ions of La(NH2)ₙ, in the gas", "Ions by the loss of NH2 from M(NH2), in the gas", "Ions by the loss of X from LaX, in the gas", "Ions by the loss of NH2 from La(NH2)ₙ, in the gas"], "method": {"program": "PySCF 2.15.1, with density fitting. Our own code converges most of its orbitals, by direct minimisation, moves the atoms, and does some of its sums in a faster order.", "structures": "Relaxed in ωB97X-D3(BJ) and def2-TZVP (def2-SVP on C and H past 12 atoms), with core potentials beyond Kr, and with diffuse s and p functions for an anion. Differences of its forces gave the harmonic vibrations. Hirshfeld's charges and spins rest on spherical, spin-restricted Hartree–Fock atoms in their ground configurations, with fractional fillings.", "search": "A neutral's shapes, conformers and spins were searched with the learned potential OrbMol-v2, and then with DFT. Each ion was relaxed in its likely spins, first in def2-SVP, from the neutral's structure, from forms that the potential proposed and, with up to 8 atoms, from stretched and bent ones. It's the lowest form that any start reached, even if its bonds changed. Other isomers weren't searched for, and may lie lower.", "energies": "Differences of single points on those structures, with all electrons and scalar relativity (X2C), in x2c-TZVPPall with diffuse s, p and d functions (on H, x2c-TZVPall with a diffuse s). Each electronic state is the lowest found in ωB97X-D3(BJ), and the other methods start from it. Open shells are unrestricted, and so is a singlet where that was found to lower it. The main method is ωB97M-V, whose VV10 term is added after convergence, and B2GP-PLYP is a double hybrid. Each species has the spin that is lowest in ωB97M-V, unless all three other functionals put another lower. PBE0, and r²SCAN more so, tend to spread a hole or an extra electron too widely, which makes such ions too stable. An anion counts only if it holds its electron, in ωB97M-V and at its own structure, since the energy of one that doesn't depends on the basis.", "CCSD(T)": "On BHandHLYP's determinant of the same state, in x2c-QZVPPall with diffuse s to f functions (on H, x2c-TZVPPall with diffuse s and p). The empty orbitals are cut to the natural ones with fillings over about 10⁻⁴, and MP2 adds the rest. The valence is correlated, with the outer core of groups 1 to 12 and the filled d shell of groups 13 and 14. It isn't extrapolated to a complete basis.", "shared_terms": "Every method's value includes the same spin–orbit shift, from two-component X2C with Boettger's screening, in a split-valence basis, with 30% exact and 70% non-collinear Slater exchange, whose spin part is scaled where a transition metal's spin would otherwise change. In tests that scaling itself lowered a state by up to 0.14 eV (2% of an ionisation energy), and which states had it isn't recorded. The shift can also miss much of a degenerate level's lowering, which matters most in small radicals of heavy metals. Adiabatic values and thresholds are for 0 K, with the same unscaled zero-point energies. Vertical ones have none. An affinity is positive where the anion lies below the neutral.", "neutrals_whose_search_was_refined_in_PBE0-D3(BJ)_in_dft": ["NH2"]}, "checks_against_measurements": ["On 24 measured vertical ionisation energies of transition metals' compounds (d⁰ and d¹⁰ halides and oxides, metallocenes and two carbonyls), ωB97M-V is off by a mean of 0.22 eV (2.3%), which passes the limit of 5% that was set beforehand, as do its trends. It had no case like this one, so this counts as unchecked.", "On 23 measured adiabatic ionisation energies of transition metals' compounds (small oxides, carbonyls, Cp compounds and three monofluorides), ωB97M-V is off by a mean of 0.22 eV (2.9%), which passes the limit of 5% that was set beforehand, as do its trends. It had no case like this one, so this counts as unchecked.", "On 36 measured adiabatic electron affinities of transition metals' compounds (mostly oxides and carbonyls, with only two halides), ωB97M-V is off by a mean of 0.20 eV (9.8%), which passes the limit of 12% that was set beforehand, as do its trends. It had no case like this one, so this counts as unchecked.", "On 14 measured vertical detachment energies (two thirds of them of metal halides' closed-shell anions), ωB97M-V is off by a mean of 0.13 eV (2.7%), but that is too few to judge. It gave no value for 1 more. Its mean signed error is -2.0%, and its largest is 0.22 eV. Its differences between related molecules are 17% off, and 5 of the 5 that are clearly not zero have the right sign. The other methods' mean errors are PBE0-D3(BJ) 11.1% on 14, r²SCAN-D4 15.0% on 14, B2GP-PLYP-D3(BJ) 5.4% on 14, CCSD(T) 1.2% on 14.", "On 16 measured thresholds of dissociative ionisation (of halomethanes, three hydrides and three carbonyls), ωB97M-V is off by a mean of 0.25 eV (2.1%), which passes the limit of 3% that was set beforehand, as do its trends. It had no case like this one, so this counts as unchecked.", "Vertical affinities and the other thresholds have no check of their own."], "check_of_the_search": "120 of these molecules, of up to 25 atoms, were drawn at random and calculated again from other starts, with twice the search. Of 63 main-group ones, 59 kept their ionisation energies and adiabatic affinity within 0.05 eV (about 0.5% of an ionisation energy), and in 1 a value changed by over 0.2 eV or only one search found the ion. Of 57 with a transition metal, 54 kept their ionisation energies and adiabatic affinity within 0.05 eV (about 0.5% of an ionisation energy), and in none a value changed by over 0.2 eV or only one search found the ion.", "check_in_a_second_code": "Psi4 1.11 repeated ωB97M-V's single points for 56 small molecules drawn at random, from its own first guess and with no search for the electronic state. Of 99 adiabatic ionisation energies and affinities, 88 agree within 0.02 eV (about 0.2% of an ionisation energy, or 1% of an affinity), and 9 differ by over 0.1 eV. In 8 of those Psi4's total energies are the higher, as they would be if it stopped in a higher state. The median difference is 0.3 meV. ", "doubts": ["One determinant may give only part of the spin–orbit lowering of the free La, so thresholds that produce it may be too high.", "One determinant may give only part of the spin–orbit lowering of the free La⁺, so thresholds that produce it may be too high.", "One determinant may give only part of the spin–orbit lowering of the free La⁻, so thresholds that produce it may be too high.", "Some of these results are doubtful; see the notes after them."], "ionisation": {"vertical_ionisation_energy": {"eV": {"ωB97M-V": 5.3, "PBE0-D3(BJ)": 5.25, "r²SCAN-D4": 5.22, "B2GP-PLYP-D3(BJ)": 5.38, "CCSD(T)": 5.49}, "agreement": "They agree on its sign, and span 0.27 eV (5% of ωB97M-V's).", "of_which_eV": {"spin–orbit": 0.02}}, "adiabatic_ionisation_energy": {"eV": {"ωB97M-V": 5.28, "PBE0-D3(BJ)": 5.22, "r²SCAN-D4": 5.19, "B2GP-PLYP-D3(BJ)": 5.35, "CCSD(T)": 5.46}, "agreement": "They agree on its sign, and span 0.27 eV (5% of ωB97M-V's).", "of_which_eV": {"zero-point": 0.01, "spin–orbit": 0.01}}, "the_ion's_relaxation_from_the_neutral's_structure_in_ωB97M-V_eV": -0.03, "the_orbital_that_is_emptied_in_ωB97M-V": {"percent_on": {"La 6s": 86, "La 5d": 10}, "rms_radius_Å": 2.5, "without_that_electron_it_is_a": "doublet"}}, "attachment": {"vertical_electron_affinity": {"eV": {"ωB97M-V": 0.31, "PBE0-D3(BJ)": 0.48, "r²SCAN-D4": 0.48, "B2GP-PLYP-D3(BJ)": 0.32, "CCSD(T)": 0.44}, "agreement": "They agree on its sign, and span 0.17 eV (55% of ωB97M-V's).", "of_which_eV": {"spin–orbit": 0.04}}, "adiabatic_electron_affinity": {"eV": {"ωB97M-V": 0.36, "PBE0-D3(BJ)": 0.51, "r²SCAN-D4": 0.51, "B2GP-PLYP-D3(BJ)": 0.37, "CCSD(T)": 0.49}, "agreement": "They agree on its sign, and span 0.15 eV (42% of ωB97M-V's).", "of_which_eV": {"zero-point": 0.02, "spin–orbit": 0.06}}, "anion's_vertical_detachment_energy": {"eV": {"ωB97M-V": 0.44, "PBE0-D3(BJ)": 0.58, "r²SCAN-D4": 0.56, "B2GP-PLYP-D3(BJ)": 0.44, "CCSD(T)": 0.56}, "agreement": "They agree on its sign, and span 0.14 eV (32% of ωB97M-V's).", "of_which_eV": {"spin–orbit": 0.04}}, "the_ion's_relaxation_from_the_neutral's_structure_in_ωB97M-V_eV": -0.01, "the_extra_electron's_orbital_in_the_relaxed_anion_in_ωB97M-V": {"percent_on": {"La 5d": 93, "beyond the free atoms' filled and partly filled shells": 6}, "rms_radius_Å": 2.0, "without_that_electron_it_is_a": "singlet"}}, "breaking": {"a_threshold_is": "The least energy that an electron has to bring, for two parts at rest in their lowest forms. An ion can appear later than that, since no barrier or rate of breaking is calculated, and attachment happens only at the molecule's resonances, which aren't calculated either. A negative threshold means that the step gives out energy. To break a bond into neutrals or an ion pair, an electron usually has to excite the molecule first, which can take several eV more than the energy given. Only the breaks that are listed were calculated, and another, such as one within a ligand or the loss of H2 or HX, may need less.", "breaks": [{"parts": [{"species": "La", "name": "lanthanum atom", "spins": {"La": "doublet", "La⁺": "triplet", "La⁻": "triplet"}, "in_ωB97M-V_eV": {"adiabatic ionisation energy": 5.5, "adiabatic electron affinity": 0.22}}, {"species": "NH2", "name": "amino radical", "spins": {"NH2": "doublet", "NH2⁺": "triplet", "NH2⁻": "singlet"}, "in_ωB97M-V_eV": {"adiabatic ionisation energy": 11.11, "adiabatic electron affinity": 0.67}}], "thresholds": [{"bond dissociation energy at 0 K": "La(NH2) → La + NH2", "eV": {"ωB97M-V": 4.07, "PBE0-D3(BJ)": 3.93, "r²SCAN-D4": 3.83, "B2GP-PLYP-D3(BJ)": 4.09, "CCSD(T)": 4.08}, "agreement": "They agree on its sign, and span 0.26 eV (6% of ωB97M-V's).", "of_which_eV": {"zero-point": -0.1, "spin–orbit": -0.11}}, {"dissociative ionisation": "e⁻ + La(NH2) → La⁺ + NH2 + 2 e⁻", "eV": {"ωB97M-V": 9.57, "PBE0-D3(BJ)": 9.43, "r²SCAN-D4": 9.36, "B2GP-PLYP-D3(BJ)": 9.68, "CCSD(T)": 9.75}, "agreement": "They agree on its sign, and span 0.39 eV (4% of ωB97M-V's).", "of_which_eV": {"zero-point": -0.1, "spin–orbit": -0.03}, "dissociation_energy_of_La(NH2)⁺_into_these_in_ωB97M-V_eV": 4.29}, {"dissociative ionisation": "e⁻ + La(NH2) → La + NH2⁺ + 2 e⁻", "eV": {"ωB97M-V": 15.18, "PBE0-D3(BJ)": 15.03, "r²SCAN-D4": 14.91, "B2GP-PLYP-D3(BJ)": 15.17, "CCSD(T)": 15.21}, "agreement": "They agree on its sign, and span 0.30 eV (2% of ωB97M-V's).", "of_which_eV": {"zero-point": -0.16, "spin–orbit": -0.11}, "dissociation_energy_of_La(NH2)⁺_into_these_in_ωB97M-V_eV": 9.9}, {"dissociative attachment": "e⁻ + La(NH2) → La⁻ + NH2", "eV": {"ωB97M-V": 3.85, "PBE0-D3(BJ)": 3.53, "r²SCAN-D4": 3.41, "B2GP-PLYP-D3(BJ)": 3.8, "CCSD(T)": 3.68}, "agreement": "They agree on its sign, and span 0.44 eV (11% of ωB97M-V's).", "of_which_eV": {"zero-point": -0.1, "spin–orbit": -0.01}, "dissociation_energy_of_La(NH2)⁻_into_these_in_ωB97M-V_eV": 4.21}, {"dissociative attachment": "e⁻ + La(NH2) → La + NH2⁻", "eV": {"ωB97M-V": 3.4, "PBE0-D3(BJ)": 3.39, "r²SCAN-D4": 3.29, "B2GP-PLYP-D3(BJ)": 3.45, "CCSD(T)": 3.36}, "agreement": "They agree on its sign, and span 0.16 eV (5% of ωB97M-V's).", "of_which_eV": {"zero-point": -0.11, "spin–orbit": -0.11}, "dissociation_energy_of_La(NH2)⁻_into_these_in_ωB97M-V_eV": 3.76}, {"ion pair": "e⁻ + La(NH2) → La⁺ + NH2⁻ + e⁻", "eV": {"ωB97M-V": 8.9, "PBE0-D3(BJ)": 8.89, "r²SCAN-D4": 8.83, "B2GP-PLYP-D3(BJ)": 9.04, "CCSD(T)": 9.03}, "agreement": "They agree on its sign, and span 0.21 eV (2% of ωB97M-V's).", "of_which_eV": {"zero-point": -0.11, "spin–orbit": -0.03}}]}], "notes": ["In ωB97M-V the lowest dissociative ionisation here is e⁻ + La(NH2) → La⁺ + NH2 + 2 e⁻, at 9.57 eV. It's the lowest in the other methods too.", "In ωB97M-V the lowest dissociative attachment here is e⁻ + La(NH2) → La + NH2⁻, at 3.40 eV. It's the lowest in the other methods too."]}, "structures": [{"species": "La(NH2)", "spin": "singlet", "spins_relaxed": ["singlet", "triplet"], "electronic_energies_of_other_low_spins_over_this_one_eV": {"triplet": {"ωB97M-V": 0.38, "PBE0-D3(BJ)": 0.12, "r²SCAN-D4": 0.06, "B2GP-PLYP-D3(BJ)": 0.32}}, "starts_relaxed": {"by the learned potential": 34, "by DFT": 10}, "in_ωB97X-D3(BJ)": {"parts": [{"part": "La", "count": 1, "Hirshfeld_charge_e": 0.26}, {"part": "NH2", "count": 1, "distances_Å": {"La–N": 2.213}, "Hirshfeld_charge_e": -0.26}], "zero_point_energy_eV": 0.618, "harmonic_wavenumbers_cm⁻¹": "287 456 548 1522 3532 3625", "atoms_Å": "La 0.000 0.000 0.000; N 0.954 -0.700 1.871; H 1.603 -0.183 2.453; H 0.810 -1.610 2.296"}}, {"species": "La(NH2)⁺", "spin": "doublet", "⟨S²⟩_in_ωB97M-V": 0.75, "starts_relaxed": {"by the learned potential": 10, "by DFT": 3}, "in_ωB97X-D3(BJ)": {"parts": [{"part": "La", "count": 1, "Hirshfeld_charge_e": 1.17, "Hirshfeld_spin": 0.99}, {"part": "NH2", "count": 1, "distances_Å": {"La–N": 2.182}, "Hirshfeld_charge_e": -0.17, "Hirshfeld_spin": 0.01}], "zero_point_energy_eV": 0.63, "harmonic_wavenumbers_cm⁻¹": "346 578 580 1532 3517 3604", "atoms_Å": "La 0.000 0.000 0.000; N 0.939 -0.690 1.845; H 1.592 -0.165 2.419; H 0.804 -1.594 2.288"}}, {"species": "La(NH2)⁻", "spin": "doublet", "⟨S²⟩_in_ωB97M-V": 0.76, "spins_relaxed": ["doublet", "quartet"], "starts_relaxed": {"by the learned potential": 20, "by DFT": 6}, "in_ωB97X-D3(BJ)": {"parts": [{"part": "La", "count": 1, "Hirshfeld_charge_e": -0.61, "Hirshfeld_spin": 0.98}, {"part": "NH2", "count": 1, "distances_Å": {"La–N": 2.307}, "Hirshfeld_charge_e": -0.38, "Hirshfeld_spin": 0.02}], "zero_point_energy_eV": 0.6, "harmonic_wavenumbers_cm⁻¹": "270 332 458 1516 3506 3603", "atoms_Å": "La 0.000 0.000 0.000; N 0.994 -0.729 1.950; H 1.662 -0.212 2.513; H 0.844 -1.625 2.403"}}], "notes_on_the_results": {"doubts": ["In the reference determinant of B2GP-PLYP-D3(BJ), La(NH2)⁻ is a mixture of spins (⟨S²⟩ is 0.92, against 0.75 for a pure doublet), which makes B2GP-PLYP-D3(BJ) less sure.", "In the reference determinant of CCSD(T), La is a mixture of spins (⟨S²⟩ is 1.19, against 0.75 for a pure doublet), which makes CCSD(T) and B2GP-PLYP-D3(BJ) less sure.", "The lowest state of La(NH2)⁺ at the neutral's structure differs from the neutral's by more than one electron's orbital, so a spectrum's first strong band may be another's.", "In the reference determinant of B2GP-PLYP-D3(BJ), La(NH2)⁻ at the neutral's structure is a mixture of spins (⟨S²⟩ is 0.90, against 0.75 for a pure doublet), which makes B2GP-PLYP-D3(BJ) less sure."]}, "run_times": ["search over shapes, conformers and spins, with the learned potential OrbMol-v2 (4 atoms): 21 s on 4 vCPUs (AMD EPYC).", "ωB97X-D3(BJ) relaxations of a neutral species, with its vibrations, and its single points in four functionals and with spin–orbit coupling, and its ions at that structure, its Hartree–Fock orbitals and its dipole in small fields, in PySCF, 3 runs (1 to 4 atoms): 36 to 433 s each on 4 vCPUs (AMD EPYC).", "CCSD(T) in a quadruple-zeta basis, in PySCF, 9 runs (1 to 4 atoms): 9 to 302 s each on 4 vCPUs (AMD EPYC).", "search over the ions' shapes, conformers and spins, with the learned potential OrbMol-v2, 2 runs (3 to 4 atoms): 16 s each on 4 vCPUs (AMD EPYC).", "ωB97X-D3(BJ) relaxations of a cation, with its vibrations, and its single points in four functionals and with spin–orbit coupling, in PySCF, 3 runs (1 to 4 atoms): 22 to 120 s each on 4 vCPUs (AMD EPYC, Intel Xeon).", "ωB97X-D3(BJ) relaxations of an anion, with its vibrations, and its single points in four functionals and with spin–orbit coupling, in PySCF, 3 runs (1 to 4 atoms): 26 to 288 s each on 4 vCPUs (AMD EPYC).", "a repeat of a neutral's Hartree–Fock orbitals, in PySCF (4 atoms): 6 s on 16 vCPUs (AMD EPYC).", "a repeat of two charges' ωB97M-V single points, for the orbital between them, in PySCF (4 atoms): 29 s on 4 vCPUs (AMD EPYC)."]}